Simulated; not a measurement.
{"material": "Bi(0001) on Ta₂C(0001) (anti-CdI₂ structure)", "family": "metal films on conducting carbides and nitrides", "design": {"metal": "Bi(0001)", "substrate": "Ta2C(0001)"}, "interface": "Bi(0001) on Ta₂C(0001) (anti-CdI₂ structure)", "metal_structure": "α-arsenic", "model": "A clean film on a clean face, at 0 K. It is strained to a common cell with at least six of its atoms to a layer, and never to a smaller one or a multiple of that, even where the two lattices match, so it usually meets the face at many different sites. The work of adhesion is the work to part them, or twice the metal's surface energy if that is less. The contact angle follows from it by the Young–Dupré equation.", "method": "r²SCAN+rVV10 with PAW at 450 eV, in the DFT code. The learned potential PET-MAD searched for the face's reconstruction and the film's placing, and DFT relaxed the lowest that it found, with the ceramic's lower half held and the film's outer layers rigid. There is no dipole correction. The metal's surface energy is for the film's own strain, by r²SCAN+rVV10, with its own PAW datasets and a smooth cutoff centred on 330 eV. The crystal was strained in the plane as the film is, and its planes' spacing was relaxed. A slab of eight such planes, with one cell in the plane and so no room to reconstruct, was relaxed, and counted from that crystal. With no strain that method gives 0.31 J/m², against 0.31 at 450 eV in the DFT code. Each material's crystal, the ceramic's surface energy and an insulator's band edges were calculated once beforehand, and aren't among this design's timed runs. The crystals and edges are from the DFT code, and a surface energy whose method isn't given above is from the DFT code.", "check_against_measurements": {"summary": "The work of adhesion was compared with published wetting, mostly read at second hand (Samsonov 1980, Xiao 1996, Nicholas 1998, Frage 2002, and others). Nearly all is of liquid drops, whose works were divided by 0.78, the median ratio of the liquids' measured tensions to the calculated surface energies. Only six pairs on these crystals were scored, too few for a verdict. Changes between Ag, Cu, Co and Ni on TiN were 0.89 J/m² off, against 1.68 for predicting none. The one change of substrate was 2.7 J/m² off, against a single doubtful angle for Co on ZrN, so the least change is supported only for a change of metal. On TiN and TiC, Ag, Cu, Co and Sn came out 0.5 to 1.2 J/m² too high. Pairs that reacted in the laboratory or were disputed were left out, though some are allowed here, such as Co on TiC. The angle was not scored, and the height is unchecked. Those six are all on the rock salt structure. Two that were found later, Cu on Mo₂C and Ag on Ti₂SnC, were missed by 0.1 and 0.2 J/m². The second was calculated to wet fully, so its value is just twice silver's surface energy. The other structures are unchecked, as are films of Sb, Bi and compounds.", "properties": {"work of adhesion": {"bar": "missed, with an error in a change of 1.30 J/m² where at most 0.45 was allowed, on 4 independent changes where 8 were needed", "least_change_taken_as_resolved": "1.5 J/m²"}}}, "warnings": ["There is no spin–orbit coupling, which weakens the bonds of metallic bismuth, and lowers the conduction edge of a compound of lead or bismuth."], "caution": "Some of these results are doubtful; see the notes after them.", "work_of_adhesion_J_per_m2": 0.71, "work_to_part_J_per_m2": 2.58, "work_to_part_before_sides_relax_J_per_m2": 3.54, "work_to_part_by_PET_MAD_J_per_m2": 2.08, "given_back_as_sides_relax_J_per_m2": {"film": 0.92, "ceramic": 0.04}, "contact_angle_degrees": 0, "metal_surface_energy_J_per_m2": 0.36, "ceramic_surface_energy_mean_of_both_faces_J_per_m2": 3.41, "first_layer_above_highest_ceramic_atom_angstrom": 2.36, "first_layer_to_nearest_ceramic_atom": {"Bi–Ta": {"least_angstrom": 2.73, "mean_angstrom": 2.92, "film_atoms": 7, "film_atoms_near_the_least": 7, "near_means_within_angstrom": 0.35}, "Bi–C": {"least_angstrom": 3.7, "mean_angstrom": 3.86, "film_atoms": 7, "film_atoms_near_the_least": 7, "near_means_within_angstrom": 0.35}}, "in_the_top_angstrom_of_a_cell_of_the_bare_face": "1 Ta", "area_angstrom2": 133.4, "film_principal_strains": [0.0377, 0.0377], "angle_as_laid_between_film_shortest_in_plane_bond_and_face_shortest_repeat_degrees": 19.1, "k_mesh": [3, 3, 1], "crystals": ["Ta₂C is indexed in P-3m1, with a = 3.103 Å, c = 4.933 Å, as DFT relaxed it. It started from the Crystallography Open Database's entry 8101059, which PET-MAD relaxed first.", "Bi is indexed in R-3m, with a = 4.521 Å, c = 12.034 Å, as DFT relaxed it. It started from the Crystallography Open Database's entry 9009658, which PET-MAD relaxed first."], "structure_relaxed_by_PET_MAD": {"cell_angstrom": [[-6.206, 10.748, 0.0], [-12.411, 0.0, 0.0], [0.0, 0.0, 31.14]], "elements": ["Ta", "Ta", "Ta", "Ta", "Ta", "Ta", "Ta", "Ta", "Ta", "Ta", "Ta", "Ta", "Ta", "Ta", "Ta", "Ta", "C", "C", "C", "C", "C", "C", "C", "C", "C", "C", "C", "C", "C", "C", "C", "C", "Ta", "Ta", "Ta", "Ta", "Ta", "Ta", "Ta", "Ta", "Ta", "Ta", "Ta", "Ta", "Ta", "Ta", "Ta", "Ta", "Ta", "Ta", "Ta", "Ta", "Ta", "Ta", "Ta", "Ta", "Ta", "Ta", "Ta", "Ta", "Ta", "Ta", "Ta", "Ta", "C", "C", "C", "C", "C", "C", "C", "C", "C", "C", "C", "C", "C", "C", "C", "C", "Ta", "Ta", "Ta", "Ta", "Ta", "Ta", "Ta", "Ta", "Ta", "Ta", "Ta", "Ta", "Ta", "Ta", "Ta", "Ta", "Bi", "Bi", "Bi", "Bi", "Bi", "Bi", "Bi", "Bi", "Bi", "Bi", "Bi", "Bi", "Bi", "Bi", "Bi", "Bi", "Bi", "Bi", "Bi", "Bi", "Bi", "Bi", "Bi", "Bi", "Bi", "Bi", "Bi", "Bi", "Bi", "Bi", "Bi", "Bi", "Bi", "Bi", "Bi", "Bi", "Bi", "Bi", "Bi", "Bi", "Bi", "Bi"], "positions_angstrom": [[-1.55, 0.895, 5.5], [-4.653, 0.895, 5.5], [-7.756, 0.895, 5.5], [-10.858, 0.895, 5.5], [-3.101, 3.582, 5.5], [-6.204, 3.582, 5.5], [-9.307, 3.582, 5.5], [-12.41, 3.582, 5.5], [-4.653, 6.269, 5.5], [-7.756, 6.269, 5.5], [-10.858, 6.269, 5.5], [-13.961, 6.269, 5.5], [-6.204, 8.956, 5.5], [-9.307, 8.956, 5.5], [-12.41, 8.956, 5.5], [-15.513, 8.956, 5.5], [-18.616, 10.748, 6.71], [-9.308, 10.748, 6.71], [-12.411, 10.748, 6.71], [-15.513, 10.748, 6.71], [-13.962, 2.687, 6.71], [-4.654, 2.687, 6.71], [-7.756, 2.687, 6.71], [-10.859, 2.687, 6.71], [-15.513, 5.374, 6.71], [-6.205, 5.374, 6.71], [-9.308, 5.374, 6.71], [-12.411, 5.374, 6.71], [-17.065, 8.061, 6.71], [-7.756, 8.061, 6.71], [-10.859, 8.061, 6.71], [-13.962, 8.061, 6.71], [-3.103, 1.791, 7.956], [-6.206, 1.791, 7.956], [-9.308, 1.791, 7.956], [-12.411, 1.791, 7.956], [-4.654, 4.478, 7.956], [-7.757, 4.478, 7.956], [-10.86, 4.478, 7.956], [-13.963, 4.478, 7.956], [-6.206, 7.166, 7.956], [-9.308, 7.166, 7.956], [-12.411, 7.166, 7.956], [-15.514, 7.166, 7.956], [-7.757, 9.853, 7.956], [-10.86, 9.853, 7.956], [-13.963, 9.853, 7.956], [-17.066, 9.853, 7.956], [-1.549, 0.908, 10.432], [-4.637, 0.905, 10.424], [-7.751, 0.899, 10.387], [-10.875, 0.897, 10.394], [-3.097, 3.577, 10.419], [-6.188, 3.594, 10.4], [-9.308, 3.585, 10.375], [-12.415, 3.571, 10.399], [-4.653, 6.268, 10.391], [-7.754, 6.278, 10.389], [-10.857, 6.277, 10.39], [-13.964, 6.266, 10.404], [-6.209, 8.961, 10.404], [-9.315, 8.971, 10.416], [-12.4, 8.97, 10.39], [-15.518, 8.954, 10.393], [0.012, -0.004, 11.677], [-3.093, 0.004, 11.692], [-6.204, -0.003, 11.668], [-9.336, 0.012, 11.624], [-1.537, 2.693, 11.696], [-4.643, 2.706, 11.684], [-7.752, 2.704, 11.599], [-10.846, 2.694, 11.646], [-3.117, 5.377, 11.667], [-6.218, 5.399, 11.649], [-9.29, 5.373, 11.61], [-12.399, 5.366, 11.629], [-4.655, 8.03, 11.643], [-7.765, 8.06, 11.637], [-10.865, 8.055, 11.664], [-13.938, 8.079, 11.642], [-3.096, 1.795, 12.957], [-6.213, 1.808, 12.858], [-9.291, 1.795, 12.847], [-12.37, 1.79, 12.94], [-4.667, 4.51, 12.895], [-7.768, 4.457, 12.893], [-10.852, 4.494, 12.846], [-13.945, 4.48, 12.882], [-6.224, 7.176, 12.89], [-9.293, 7.144, 12.891], [-12.412, 7.161, 12.867], [-15.492, 7.177, 12.867], [-7.751, 9.848, 12.884], [-10.868, 9.854, 12.918], [-14.0, 9.871, 12.849], [-17.055, 9.827, 12.878], [-8.528, 8.48, 15.473], [-10.964, 11.678, 15.377], [-16.592, 11.339, 15.309], [-15.537, 16.099, 15.358], [-18.506, 14.604, 15.335], [-19.009, 19.615, 15.237], [-10.659, 17.854, 15.364], [-20.005, 11.573, 15.396], [-9.432, 14.654, 15.354], [-13.835, 13.31, 15.347], [-12.858, 17.452, 17.389], [-19.139, 17.28, 17.405], [-10.702, 8.585, 17.954], [-21.264, 19.412, 17.842], [-5.013, 8.069, 20.016], [-8.559, 11.14, 20.016], [-12.991, 9.605, 20.016], [-12.105, 14.211, 20.016], [-16.537, 12.676, 20.016], [-15.651, 17.282, 20.016], [-20.084, 15.747, 20.016], [-7.672, 8.581, 21.629], [-11.218, 11.652, 21.629], [-15.651, 10.116, 21.629], [-14.764, 14.723, 21.629], [-19.197, 13.187, 21.629], [-18.31, 17.794, 21.629], [-10.332, 16.258, 21.629], [-18.31, 10.628, 24.027], [-9.445, 13.699, 24.027], [-13.878, 12.164, 24.027], [-12.991, 16.77, 24.027], [-17.424, 15.235, 24.027], [-10.332, 9.093, 24.027], [-20.97, 18.306, 24.027], [-5.013, 8.069, 25.64], [-8.559, 11.14, 25.64], [-12.991, 9.605, 25.64], [-12.105, 14.211, 25.64], [-16.537, 12.676, 25.64], [-15.651, 17.282, 25.64], [-20.084, 15.747, 25.64]]}, "structure_relaxed_by_DFT": {"cell_angstrom": [[-6.206, 10.748, 0.0], [-12.411, 0.0, 0.0], [0.0, 0.0, 31.14]], "elements": ["Ta", "Ta", "Ta", "Ta", "Ta", "Ta", "Ta", "Ta", "Ta", "Ta", "Ta", "Ta", "Ta", "Ta", "Ta", "Ta", "C", "C", "C", "C", "C", "C", "C", "C", "C", "C", "C", "C", "C", "C", "C", "C", "Ta", "Ta", "Ta", "Ta", "Ta", "Ta", "Ta", "Ta", "Ta", "Ta", "Ta", "Ta", "Ta", "Ta", "Ta", "Ta", "Ta", "Ta", "Ta", "Ta", "Ta", "Ta", "Ta", "Ta", "Ta", "Ta", "Ta", "Ta", "Ta", "Ta", "Ta", "Ta", "C", "C", "C", "C", "C", "C", "C", "C", "C", "C", "C", "C", "C", "C", "C", "C", "Ta", "Ta", "Ta", "Ta", "Ta", "Ta", "Ta", "Ta", "Ta", "Ta", "Ta", "Ta", "Ta", "Ta", "Ta", "Ta", "Bi", "Bi", "Bi", "Bi", "Bi", "Bi", "Bi", "Bi", "Bi", "Bi", "Bi", "Bi", "Bi", "Bi", "Bi", "Bi", "Bi", "Bi", "Bi", "Bi", "Bi", "Bi", "Bi", "Bi", "Bi", "Bi", "Bi", "Bi", "Bi", "Bi", "Bi", "Bi", "Bi", "Bi", "Bi", "Bi", "Bi", "Bi", "Bi", "Bi", "Bi", "Bi"], "positions_angstrom": [[-1.55, 0.895, 5.5], [-4.653, 0.895, 5.5], [-7.756, 0.895, 5.5], [-10.858, 0.895, 5.5], [-3.101, 3.582, 5.5], [-6.204, 3.582, 5.5], [-9.307, 3.582, 5.5], [-12.41, 3.582, 5.5], [-4.653, 6.269, 5.5], [-7.756, 6.269, 5.5], [-10.858, 6.269, 5.5], [-13.961, 6.269, 5.5], [-6.204, 8.956, 5.5], [-9.307, 8.956, 5.5], [-12.41, 8.956, 5.5], [-15.513, 8.956, 5.5], [-18.616, 10.748, 6.71], [-9.308, 10.748, 6.71], [-12.411, 10.748, 6.71], [-15.513, 10.748, 6.71], [-13.962, 2.687, 6.71], [-4.654, 2.687, 6.71], [-7.756, 2.687, 6.71], [-10.859, 2.687, 6.71], [-15.513, 5.374, 6.71], [-6.205, 5.374, 6.71], [-9.308, 5.374, 6.71], [-12.411, 5.374, 6.71], [-17.065, 8.061, 6.71], [-7.756, 8.061, 6.71], [-10.859, 8.061, 6.71], [-13.962, 8.061, 6.71], [-3.103, 1.791, 7.956], [-6.206, 1.791, 7.956], [-9.308, 1.791, 7.956], [-12.411, 1.791, 7.956], [-4.654, 4.478, 7.956], [-7.757, 4.478, 7.956], [-10.86, 4.478, 7.956], [-13.963, 4.478, 7.956], [-6.206, 7.166, 7.956], [-9.308, 7.166, 7.956], [-12.411, 7.166, 7.956], [-15.514, 7.166, 7.956], [-7.757, 9.853, 7.956], [-10.86, 9.853, 7.956], [-13.963, 9.853, 7.956], [-17.066, 9.853, 7.956], [-1.548, 0.895, 10.427], [-4.643, 0.882, 10.427], [-7.749, 0.895, 10.39], [-10.874, 0.897, 10.409], [-3.099, 3.581, 10.419], [-6.198, 3.576, 10.423], [-9.308, 3.587, 10.412], [-12.413, 3.586, 10.424], [-4.649, 6.258, 10.417], [-7.759, 6.262, 10.423], [-10.864, 6.283, 10.437], [-13.955, 6.273, 10.431], [-6.212, 8.949, 10.411], [-9.316, 8.955, 10.437], [-12.399, 8.949, 10.432], [-15.515, 8.941, 10.402], [0.003, -0.006, 11.66], [-3.096, -0.004, 11.681], [-6.195, -0.011, 11.66], [-9.326, 0.014, 11.595], [-1.541, 2.69, 11.661], [-4.657, 2.684, 11.655], [-7.749, 2.69, 11.635], [-10.857, 2.688, 11.649], [-3.118, 5.376, 11.661], [-6.2, 5.362, 11.652], [-9.29, 5.367, 11.653], [-12.408, 5.391, 11.677], [-4.664, 8.033, 11.639], [-7.753, 8.038, 11.655], [-10.87, 8.065, 11.708], [-13.953, 8.053, 11.673], [-3.098, 1.802, 12.884], [-6.212, 1.779, 12.9], [-9.293, 1.784, 12.859], [-12.398, 1.788, 12.92], [-4.653, 4.461, 12.936], [-7.742, 4.459, 12.944], [-10.85, 4.486, 12.872], [-13.968, 4.495, 12.881], [-6.203, 7.141, 12.904], [-9.308, 7.151, 12.908], [-12.418, 7.189, 12.96], [-15.524, 7.162, 12.921], [-7.751, 9.832, 12.88], [-10.854, 9.853, 12.938], [-14.004, 9.876, 12.807], [-17.045, 9.826, 12.86], [-8.293, 8.366, 15.423], [-10.815, 12.802, 15.384], [-16.864, 11.524, 15.29], [-15.705, 16.088, 15.344], [-18.595, 14.499, 15.302], [-19.175, 20.13, 15.279], [-10.933, 19.023, 15.335], [-20.242, 11.567, 15.309], [-9.117, 15.994, 15.368], [-14.051, 13.148, 15.35], [-12.399, 16.112, 15.442], [-18.226, 17.611, 16.686], [-10.621, 9.72, 17.132], [-21.028, 18.507, 17.514], [-5.233, 8.219, 19.391], [-8.78, 11.29, 19.391], [-13.212, 9.754, 19.391], [-12.326, 14.361, 19.391], [-16.758, 12.825, 19.391], [-15.872, 17.432, 19.391], [-20.304, 15.896, 19.391], [-7.893, 8.731, 21.004], [-11.439, 11.802, 21.004], [-15.872, 10.266, 21.004], [-14.985, 14.873, 21.004], [-19.418, 13.337, 21.004], [-18.531, 17.944, 21.004], [-10.553, 16.408, 21.004], [-18.531, 10.778, 23.402], [-9.666, 13.849, 23.402], [-14.099, 12.314, 23.402], [-13.212, 16.92, 23.402], [-17.645, 15.384, 23.402], [-10.553, 9.242, 23.402], [-21.191, 18.456, 23.402], [-5.233, 8.219, 25.015], [-8.78, 11.29, 25.015], [-13.212, 9.754, 25.015], [-12.326, 14.361, 25.015], [-16.758, 12.825, 25.015], [-15.872, 17.432, 25.015], [-20.304, 15.896, 25.015]]}, "work_of_adhesion_is_capped": "The calculated work to part is larger than the metal's own work of cohesion, so the work of adhesion is the latter. The work to part is the interface's, and a margin of under about 0.1 J/m² doesn't settle which would break first.", "notes_on_the_results": {"warnings": ["The first layer's atoms have moved sideways against one another by 1.0 Å in rms, so that layer has turned or rearranged under the rest of the film, and the results are for that structure. In PET-MAD this placing takes 2.08 J/m² to part, against a median of 1.79 for all 16.", "Relaxed from where they part, the two sides would give 2.95 J/m². The work to part is less, since a side lies lower when it's relaxed as it was first made.", "To fit the cell, the film's area is enlarged by over 5%. The metal's surface energy is that strained film's. The comparison with measurements used unstrained ones, so it doesn't test this one.", "The work to part, the contact angle and any cap on the work of adhesion are the strained film's too. A thick film or a drop would shed the strain, and its values would need a less strained cell.", "In every placing that PET-MAD tried, some atom left its layer, so this interface is not abrupt."]}, "run_times": ["search of a film's placings with PET-MAD (138 atoms): 138 s on 16 vCPUs (AMD EPYC).", "r²SCAN+rVV10 relaxation of a slab, 7 runs (42 to 138 atoms): 37 to 4,961 s each on 16 vCPUs (AMD EPYC, Intel Xeon).", "r²SCAN+rVV10 relaxation of a metal's crystal and slab, 2 runs (2 atoms): 14 to 78 s each on 16 vCPUs (AMD EPYC, Intel Xeon)."]}